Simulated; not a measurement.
{"formula": "TaNbO2N2", "space_group": "C2/m", "property": "relaxed structure and formation energy", "method": {"name": "r²SCAN", "program": "dft", "known_error": "On oxides and halides in our tests, it missed measured formation enthalpies by 0.07 eV per atom and volumes by 1% on average. Its competing phases and elements may have used any of our builds. Put on one zero, their energies agreed within 0.13 meV per atom in nine of ten, but about one magnetic run in fifty ended in another state."}, "notes": ["A learned potential took the relaxation's first steps, and DFT finished it. No distortion of lower symmetry was looked for, except any that an order of spins or orbitals brings, so the crystal may be unstable against one.", "The values with spin–orbit coupling rest on a further run, with no atom moved. All the others leave it out.", "The hull is built from a list of measured and predicted phases of these elements, in the same method. Most of those were relaxed by a learned potential and then loosely by DFT, which in a few left the potential's cell as it was.", "In our tests the cohesive energies of 22 transition metals missed by 0.4 eV per atom on average, and a compound carries its elements' errors in proportion.", "A label such as O1 counts that element's sites, in the structure's order.", "The formation energy is relative to bcc Ta, bcc Nb, O₂ molecules and N₂ molecules.", "Our list of phases has no other structure of this formula, so none was compared.", "The gap in r²SCAN is typically 20 to 30% too narrow, by our tests."], "values": {"formation_energy_eV_per_atom": -2.043, "energy_above_hull_meV_per_atom": 41, "cohesive_energy_eV_per_atom": 6.98, "band_gap_eV": 2.33, "gap_is_direct": false, "least_direct_gap_eV": 2.39, "density_g_per_cm3": 6.84, "volume_Å3_per_atom": 13.5, "magnetic_order": "none", "formation_energy_with_spin_orbit_eV_per_atom": -2.041, "band_gap_with_spin_orbit_eV": 2.33, "least_direct_gap_with_spin_orbit_eV": 2.39, "dimensions_of_bonding": 3, "is_polar": false, "nearest_neighbours_Å": {"Nb–N": 1.88, "Ta–O": 1.91}, "neighbours": {"Ta": "3 O (1 at 1.91 and 2 at 1.96 Å) and 3 N (1 at 1.98, 1 at 2.17 and 1 at 2.24 Å) [TaO₃N₃ octahedron, uneven bonds, angles 78 to 105°]", "Nb": "4 N (1 at 1.88, 2 at 2.05 and 1 at 2.21 Å) and 2 O at 1.93 and 2.42 Å [NbN₄O₂ octahedron, uneven bonds, angles 72 to 106°]", "O1": "1 Ta at 1.91 Å and 1 Nb at 1.93 Å (Ta–O–Nb 177°)", "O2": "2 Ta at 1.96 Å (159° apart) and 1 Nb at 2.42 Å", "N1": "1 Nb at 1.88 Å and 2 Ta at 1.98 and 2.24 Å", "N2": "3 Nb (2 at 2.05 and 1 at 2.21 Å) and 1 Ta at 2.17 Å"}, "shortest_distances_of_other_pairs_Å": {"Ta–Nb": 3.22, "Nb–Nb": 3.27, "Ta–Ta": 3.29}, "lowest_mixture_of_other_formulas": [{"formula": "NbON", "space_group": "P2_1/c", "share_of_atoms": 0.5, "formation_energy_eV_per_atom": -1.989, "structure_is_from": "the Materials Project"}, {"formula": "TaON", "space_group": "P2_1/c", "share_of_atoms": 0.5, "formation_energy_eV_per_atom": -2.179, "structure_is_from": "the Materials Project"}], "energy_above_that_mixture_meV_per_atom": 41}, "structure": {"cell": {"a": 13.086, "b": 3.855, "c": 6.746, "beta": 107.77}, "sites": [["Ta", "4i", 0.1046, 0, 0.211], ["Nb", "4i", 0.1857, 0, 0.8065], ["O", "4i", 0.1411, 0, 0.5068], ["O", "4i", 0.3681, 0, 0.7905], ["N", "4i", 0.0539, 0, 0.8625], ["N", "4i", 0.2575, 0, 0.148]], "relaxed_in": "r²SCAN", "before_relaxation": {"source": "a calculated one, made by putting other elements into a structure from the Materials Project or the Crystallography Open Database and relaxing it with the learned potential PET-OMat", "space_group": "C2/m", "cell": {"a": 13.218, "b": 3.904, "c": 6.785, "beta": 107.74}, "sites": [["Ta", "4i", 0.104, 0, 0.209], ["Nb", "4i", 0.1868, 0, 0.8075], ["O", "4i", 0.1404, 0, 0.5052], ["O", "4i", 0.3706, 0, 0.7943], ["N", "4i", 0.0537, 0, 0.8611], ["N", "4i", 0.2575, 0, 0.1495]]}}, "notes_on_the_results": {"notes": ["Through its 3 O and 3 N, Ta shares edges with 1 Ta and 3 Nb, and corners with 2 Ta (Ta–O–Ta 159°) and 2 Nb. Through its 2 O and 4 N, Nb shares edges with 3 Ta and 2 Nb, and corners with 2 Ta and 2 Nb (Nb–N–Nb 139°).", "No moments survive from a start with parallel spins.", "The band gap is indirect, from a point near k = (0, 0.33, 0) to a point near k = (0.21, 0, 0.21). The least direct gap lies at the zone-boundary point k = (1, 0, 0). Here k is in the reciprocal axes of the conventional cell."]}, "run_times": {"relaxation_and_ground_state": ["The learned potential PET-MAD, first guess at the structure, which DFT may not use (12 atoms): 11 s on 4 vCPUs (AMD EPYC).", "r²SCAN single point, 3 runs (12 atoms): from 4 s (36 k-points) to 12 s (240 k-points) on 4 vCPUs, summing to 26 s.", "r²SCAN relaxation (12 atoms, 72 k-points, 8 steps): 8 s on 4 vCPUs (AMD EPYC 9R45).", "r²SCAN single point with band energies, 2 runs (12 atoms, 72 k-points): 8 s (bands at 45 k-points) and 17 s (bands at 113 k-points) on 4 vCPUs (Intel Xeon 6975P-C).", "r²SCAN+SOC single point with band energies (12 atoms, 36 k-points, bands at 12 k-points): 10 s on 4 vCPUs (AMD EPYC).", "Together these used 5.3 vCPU-minutes."]}}